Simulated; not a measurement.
{"formula": "Ti2MoFe", "space_group": "P4/mmm", "property": "relaxed structure and formation energy", "method": {"name": "r²SCAN", "program": "dft", "known_error": "On magnetic metals in our tests, it missed measured formation enthalpies by 0.08 eV per atom and volumes by 2% on average. Its competing phases and elements may have used any of our builds. Put on one zero, their energies agreed within 0.13 meV per atom in nine of ten, but about one magnetic run in fifty ended in another state."}, "notes": ["A learned potential took the relaxation's first steps, and DFT finished it. No distortion of lower symmetry was looked for, except any that an order of spins or orbitals brings, so the crystal may be unstable against one.", "The hull is built from a list of measured and predicted phases of these elements, in the same method. Most of those were relaxed by a learned potential and then loosely by DFT, which in a few left the potential's cell as it was.", "In our tests the cohesive energies of 22 transition metals missed by 0.4 eV per atom on average, and a compound carries its elements' errors in proportion.", "The states at the Fermi level are averaged over about 0.1 eV.", "The formation energy is relative to ω-Ti (lower in r²SCAN than its usual form), bcc Mo and ferromagnetic bcc Fe.", "r²SCAN puts the magnetic metals Cr, Fe and Co too low in energy beside many of their compounds, so one that has been made can seem unstable, most of all where that element is among its competing phases. In our tests, the formation energies of CoSb, Co₂P, Zr₂Co, HfCo₂, FeGe, FeSi and Cr₃Si lay about 0.1 to 0.2 eV per atom above measured ones, but those of Pt's alloys with Cr or Fe (CrPt₃, FePt, FePt₃ and Fe₃Pt) lay about as far below.", "r²SCAN can give a metal moments that are too large, or that the real one lacks, and can choose the wrong order."], "structure": {"cell": {"a": 3.091, "c": 6.158}, "sites": [["Ti", "2g", 0, 0, 0.2588], ["Mo", "1c", 0.5, 0.5, 0], ["Fe", "1d", 0.5, 0.5, 0.5]], "relaxed_in": "r²SCAN", "before_relaxation": {"source": "a calculated one from the Alexandria database", "space_group": "P4/mmm", "cell": {"a": 3.044, "c": 6.242}, "sites": [["Ti", "2g", 0, 0, 0.2651], ["Mo", "1c", 0.5, 0.5, 0], ["Fe", "1d", 0.5, 0.5, 0.5]]}}, "values": {"formation_energy_eV_per_atom": -0.088, "energy_above_hull_meV_per_atom": 85, "cohesive_energy_eV_per_atom": 5.0, "band_gap_eV": 0.0, "states_at_fermi_level_per_eV_per_atom": 1.06, "unenhanced_sommerfeld_coefficient_mJ_per_K2_per_mol_of_atoms": 2.49, "density_g_per_cm3": 6.98, "volume_Å3_per_atom": 14.71, "magnetic_order": "antiferromagnetic", "kind_of_order_is_decided_in_this_method": true, "net_moment_μB_per_formula_unit": 0.0, "dimensions_of_bonding": 3, "is_polar": false, "nearest_neighbours_Å": {"Ti–Fe": 2.64, "Ti–Mo": 2.71}, "neighbours": {"Ti": "4 Fe at 2.64 Å, 4 Mo at 2.71 Å and 6 Ti (1 at 2.97, 4 at 3.09 and 1 at 3.19 Å)", "Mo": "8 Ti at 2.71 Å, 2 Fe at 3.08 Å and 4 Mo at 3.09 Å", "Fe": "8 Ti at 2.64 Å, 2 Mo at 3.08 Å and 4 Fe at 3.09 Å"}, "lowest_mixture_of_other_formulas": [{"formula": "TiFe", "space_group": "Pm-3m", "share_of_atoms": 0.5, "formation_energy_eV_per_atom": -0.228, "structure_is_from": "the Materials Project"}, {"formula": "Ti3Mo2", "space_group": "R-3m", "share_of_atoms": 0.312, "formation_energy_eV_per_atom": -0.101, "structure_is_by_analogy": true}, {"formula": "TiMo2", "space_group": "I4/mmm", "share_of_atoms": 0.188, "formation_energy_eV_per_atom": -0.147, "structure_is_from": "OQMD"}], "energy_above_that_mixture_meV_per_atom": 85}, "notes_on_the_results": {"notes": ["Another structure of this formula, one built by analogy with a form of Ti₂MoNi, in space group Fm-3m, lies 18 meV per atom above the crystal."]}, "run_times": {"relaxation_and_ground_state": ["The learned potential PET-OMat, first guess at the structure, which DFT may not use (4 atoms): 9 s on 4 vCPUs (AMD EPYC).", "r²SCAN single point, 5 runs (4 atoms, spin-polarised): from 13 s (192 k-points) to 46 s (810 k-points, light settings) on 4 vCPUs (Intel Xeon), summing to 2.2 min.", "r²SCAN relaxation, 2 runs (4 atoms, 648 k-points): 10 s (6 steps) and 22 s (spin-polarised, 12 steps) on 4 vCPUs.", "r²SCAN relaxation, 6 runs (spin-polarised): from 9 s (8 atoms, 324 k-points, 6 steps) to 20 s (16 atoms, 162 k-points, 5 steps) on 16 vCPUs, summing to 91 s.", "r²SCAN single point, 15 runs (light settings): from 8 s (4 atoms, 810 k-points) to 34 s (8 atoms, 400 k-points, spin-polarised) on 4 vCPUs, summing to 5.1 min.", "r²SCAN single point, 4 runs (spin-polarised): from 17 s (16 atoms, 256 k-points, light settings) to 39 s (16 atoms, 900 k-points) on 16 vCPUs (AMD EPYC), summing to 1.8 min.", "r²SCAN single point with band energies (8 atoms, 1,800 k-points, bands at 198 k-points, spin-polarised): 29 s on 16 vCPUs (AMD EPYC).", "Together these used 92 vCPU-minutes."]}}